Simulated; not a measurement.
{"formula": "Na2USnCl8", "space_group": "P2/m", "property": "refractive index and optical absorption", "method": {"name": "r²SCAN+U by independent particles, moved to HSE06's gap, without excitons, local fields, phonons or spin–orbit coupling", "program": "dft", "known_error": "We have no test on magnets, and in our tests on 54 other crystals with direct gaps over 1.2 eV, it missed the refractive index measured below the gap by 3% on average."}, "notes": ["Spin–orbit coupling, which is left out, splits a partly filled f shell, and may change the gap and this spectrum markedly.", "The onsets share the error of HSE06's gap. We have no test on such magnets, and in our tests on four magnetic dioxides of actinides HSE06 missed the measured gap by 0.3 eV on average.", "Coordinates of k are in the reciprocal axes of the conventional cell.", "The remaining notes are on the crystal's structure and ground state.", "The ground state's moments on uranium are the spins alone, without the orbital moments that spin–orbit coupling brings. The real moments on uranium, and their order, may be quite different, or they may vanish.", "In our tests on UO₂, CeO₂ and CeF₃, the gap in r²SCAN+U was about 1 to 3 eV too narrow (against the measured gaps in Chen and Kaltsoyannis, J. Phys. Chem. C 126, 11426, 2022; Lukens et al., Chemical Science, 2023; and Itoh et al., Journal of Luminescence, 2009).", "r²SCAN+U can choose the wrong magnetic order, or give one to a crystal that really has none."], "caution": "Some of these results are doubtful; see the notes after them.", "structure": {"cell": {"a": 6.316, "b": 8.531, "c": 6.556, "beta": 92.52}, "sites": [["Na", "2i", 0, 0.259, 0], ["U", "1g", 0.5, 0, 0.5], ["Sn", "1h", 0.5, 0.5, 0.5], ["Cl", "2m", 0.2325, 0, 0.1776], ["Cl", "2n", 0.2247, 0.5, 0.172], ["Cl", "4o", 0.2791, 0.2277, 0.6612]], "relaxed_in": "r²SCAN+U (U = 1 eV on uranium)", "starting_structure": "a calculated one from the Alexandria database"}, "values": {"refractive_index_at_long_wavelengths": 1.79, "electronic_permittivity": 3.2, "refractive_index_at_589_nm": 1.84, "refractive_index_at_589_nm_by_polarisation": {"at 37° from a": 1.76, "at 39° from c": 1.86, "along b": 1.9}, "birefringence_at_long_wavelengths": 0.109, "birefringence_at_589_nm": 0.141, "abbe_number": null, "onset_of_direct_absorption_at_1_per_μm_eV": 2.71, "onset_above_band_gap_eV": 0.6, "onset_of_direct_absorption_at_10_per_μm_eV": 4.7, "direct_absorption_at_589_nm_per_μm": 0, "efficiency_of_an_ideal_solar_cell_0.5_μm_thick_by_direct_absorption_percent": 5.6}, "ground_state": {"method": "r²SCAN+U", "program": "dft", "energy_above_hull_meV_per_atom": 39, "magnetic_order": "ferromagnetic", "kind_of_order_is_decided_in_this_method": false}, "notes_on_the_results": {"notes": ["Every transition is moved up by 1.15 eV, which makes the least direct gap 2.11 eV, as in HSE06. That is also its band gap.", "The transition across r²SCAN+U's least direct gap, at the zone-boundary point k = (0, 0.5, 0.5), is forbidden or nearly so: its Kane energy 2|p|²/m is under 0.01 eV. The first transition at that point whose mean Kane energy is 1 eV or more lies 2.25 eV higher.", "Direct absorption that is under 1 per μm, but can still matter in a thick piece, begins at the least direct gap of 2.11 eV.", "Some polarisation reaches 1 per μm at 2.64 eV, and each has done so by 4.10 eV. But they don't all reach it at once until 4.41 eV.", "Up to 9 eV, the mean ε₂, smoothed by 0.1 eV, has peaks of 1.6 at 4.9 eV, 3.6 at 6.1 eV and 4.6 at 7.8 eV.", "The mean index rises by 0.0540 from 656 to 486 nm, for an Abbe number of 15.6, which doesn't count, since the crystal absorbs at or near those wavelengths.", "Sunlight (AM1.5G) offers 12.3 mA/cm² above the band gap of 2.11 eV, of which a film 500 nm thick on a mirror, with no reflection at its front, absorbs 3.4. With only the radiative loss of a perfect absorber with that gap, a film's efficiency would be 5.6%. That is as uncertain as the absorption near the edge.", "The shift exceeds the gap that it corrects, so the strength of the absorption near the edge is uncertain. Where that absorption is strong, the index is uncertain too, even at long wavelengths. In a magnet one shift for all transitions is crude, and those within an ion's own shell, which colour many such crystals, are missing. With uranium, spin–orbit coupling could lower the edge by anything from almost nothing to about 1.2 eV, and no value from this spectrum is corrected for that. If p, d or f levels of uranium form a band edge, spin–orbit coupling mixes them, which can brighten a weak or forbidden transition, though not one that parity forbids, and can shrink the spread between polarisations. r²SCAN+U misplaces the f levels of uranium, so the transitions from or to them are unreliable.", "The remaining notes are on the crystal's structure and ground state.", "The magnetic order is undecided, since the lowest states are too close to rank with confidence."]}, "run_times": {"this_property": ["HSE06 single point with band energies, 2 runs (12 atoms, 24 k-points, bands at 5 k-points, spin-polarised): 10 min each on 16 vCPUs (Intel Xeon).", "PBEsol+U single point, 2 runs (12 atoms, 8 k-points, spin-polarised): 21 to 56 s each on 4 vCPUs (Intel Xeon).", "PBEsol+U search for the lowest filling of the orbitals (12 atoms, 8 k-points, spin-polarised, light settings): 69 s on 4 vCPUs (Intel Xeon).", "r²SCAN+U single point with independent-particle optics, 2 runs (12 atoms, 108 k-points, spin-polarised): 64 s (1 k-point for the optics, 32 empty bands) and 13 min (75 empty bands, k·p interpolation between the k-points) on 16 vCPUs (Intel Xeon).", "Together these used 9.4 vCPU-hours."]}}